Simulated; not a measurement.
{"material": "amorphous SiO₂/largely crystalline HfO₂ with an oxide layer of 50% Eu and 50% La", "family": "dipole layers between amorphous silica and largely crystalline hafnia", "design": {"dopant": "La", "codopant": "Eu", "share": 50}, "added_cations_1e14_per_cm2": {"Eu": 3.63, "La": 3.63}, "method": "Learned potentials made this structure. NEP89 quenched the two films, and PET-MAD relaxed them, and then, with every mass set to 25 u, melted the middle of the stack at 5000 K, held it at 3200 K for 4.5 ps, cooled it to 1400 K in 9 ps and then to 100 K, and relaxed it. r²SCAN in VASP at 420 eV (PAW, Γ point, dipole correction) then relaxed it for up to 12 steps, towards 0.12 eV/Å. Atoms tagged 0 stayed where the potentials put them, and those tagged 2 moved as one body. A threshold shift is the vacuum step of a blank, which is the same stack with a layer of HfO₂, less this stack's. The learned potential is poor for open 4f shells, so it melted Y in place of Eu, and only the DFT relaxation tells the two apart. There Eu is trivalent, with its 4f electrons held in the core, so their levels are left out of the gap. Our DFT code has no PAW file of Eu, Gd or Yb with 4f in the core, so VASP calculated these cells. The undoped ones are our DFT code's.", "check_against_measurements": "This method missed its check: for six elements, differences between mean shifts were 0.32 V off, where 0.25 was allowed and predicting no change gives 0.44. That supports a large change's direction, and not its size. The other quantities are unchecked. No measured shift was compared for Eu.", "limits": "There is no silicon channel, gate metal or fixed charge, and the layer was put at the interface by hand. The potentials have no explicit long-range electrostatics. PET-MAD's energies favour large dipoles more than r²SCAN's do, so it probably exaggerates differences between layers. The slab's free faces can set its gap. The melt's height is fixed by an assumed volume for each oxide, which the added thickness mostly repeats.", "note": "This is one small glass. Its step scatters from glass to glass by 0.6 to 1.2 V, depending on the layer, so only the mean of many is a prediction. A state's shares are of its weight inside VASP's PAW spheres, and another division would give other shares.", "zero_of_the_shifts": "The blank only adds HfO₂ to HfO₂, which should shift nothing, yet its vacuum step lies 0.26 ± 0.05 V from that of the stack with no layer, for an unknown cause. So the zero of these shifts is unsure by about that much, and those from the blank were mostly more negative than the measured ones.", "threshold_shift_of_all_cells_V": {"mean": -0.536, "standard_error": 0.068, "cells": 127, "mean_from_the_stack_with_no_layer": -0.275}, "r2SCAN": {"vacuum_step_hafnia_less_silica_eV": -0.659, "slab_gap_eV": 4.203, "highest_filled_state_shares": {"O": 0.95, "Si": 0.0, "Hf": 0.05, "Eu": 0.0, "La": 0.0}, "lowest_empty_state_shares": {"O": 0.16, "Si": 0.03, "Hf": 0.11, "Eu": 0.21, "La": 0.49}, "threshold_shift_V": -0.257, "largest_force_left_eV_per_angstrom": 0.096, "dopants": {"Eu": {"effective_coordination_number": 5.05, "oxygen_bond_angstrom": 2.27, "share_of_its_oxygens_on_Si": 0.12, "share_of_its_oxygens_on_Hf": 0.76}, "La": {"effective_coordination_number": 4.48, "oxygen_bond_angstrom": 2.381, "share_of_its_oxygens_on_Si": 0.65, "share_of_its_oxygens_on_Hf": 0.41}}, "Si_O_Si_bridges": 42, "oxygens_on_one_Si": 12, "O_O_bonds": 0}, "structure_from_the_learned_potentials": {"cell_angstrom": [10.5, 10.5, 30.0], "elements": "O O O O O O O O O O Si O O Si O Si O Si Si Si O O Si O Si Si O O O O O O O O O Si Si Si Si O O O O Si Si Si Si O O O O O O Si O Si Si Si O Si Si O O O Si O O O O O O O O O Hf O O Hf O O O O Hf Hf O Hf Hf O O O O O O O Hf Hf Hf O O O Hf O O O O Hf O O O O O Hf Hf O O O O Hf O O O Hf Hf O O Hf Hf O O O Hf O Hf O O Hf Hf O Hf O Hf O O O O Eu O O O La O O O La Eu Eu O La O Eu La O O O", "tags": "11111101011001100110110011000111111010000000110010101101010001010100000021221212222211112112111112211221111222121222221121212211222221111121221111111111111111111111", "positions_angstrom": [[1.816, 5.181, 12.388], [3.753, 6.827, 12.886], [9.513, 10.157, 11.293], [1.402, 0.403, 10.247], [1.292, 0.203, 19.022], [9.784, 3.957, 10.731], [4.453, 9.65, 7.176], [2.05, 7.281, 17.465], [8.537, 1.467, 6.727], [9.273, 6.388, 11.627], [3.352, 5.431, 12.093], [7.376, 3.233, 5.414], [0.946, 4.693, 7.416], [3.81, 2.492, 12.766], [5.745, 10.493, 10.917], [6.876, 3.673, 9.338], [5.668, 2.308, 6.939], [5.782, 0.081, 12.514], [1.731, 1.96, 10.617], [7.638, 4.477, 6.455], [7.434, 4.772, 10.398], [6.957, 2.121, 9.862], [7.037, 1.801, 6.2], [3.736, 7.984, 9.235], [9.893, 3.084, 12.051], [10.415, 10.287, 9.934], [4.227, 7.091, 6.828], [0.634, 2.072, 7.008], [2.06, 8.692, 7.309], [7.329, 10.493, 13.008], [4.272, 4.109, 12.63], [3.82, 5.707, 10.557], [8.68, 2.02, 12.24], [0.742, 2.234, 11.884], [10.051, 0.727, 16.972], [10.15, 5.696, 7.44], [2.37, 7.422, 15.877], [1.544, 3.213, 7.745], [5.978, 0.838, 9.586], [6.539, 0.26, 5.822], [0.088, 8.867, 9.142], [5.784, 6.479, 8.805], [7.687, 3.846, 7.953], [4.573, 2.698, 8.065], [5.162, 7.655, 12.778], [4.733, 6.913, 9.952], [0.469, 8.68, 7.56], [9.09, 5.178, 6.315], [5.578, 7.532, 11.204], [5.279, 3.87, 8.98], [5.017, 9.268, 13.102], [10.352, 9.984, 6.784], [0.708, 3.106, 15.438], [8.862, 0.432, 12.584], [9.738, 0.863, 8.914], [9.805, 3.862, 15.07], [5.798, 6.813, 7.198], [9.012, 5.364, 10.433], [4.536, 1.378, 9.021], [9.944, 0.983, 7.314], [3.575, 8.362, 7.646], [6.143, 6.904, 13.826], [6.461, 5.6, 6.368], [9.835, 4.04, 13.364], [6.073, 9.755, 7.039], [2.803, 2.293, 14.002], [9.519, 5.755, 8.933], [6.605, 8.215, 6.887], [3.15, 3.108, 7.404], [6.627, 10.364, 8.455], [1.504, 2.949, 9.333], [10.481, 7.232, 7.043], [4.662, 1.321, 22.768], [6.331, 7.923, 20.686], [1.16, 8.042, 24.158], [1.157, 9.296, 22.575], [0.83, 2.714, 18.655], [6.409, 5.458, 23.058], [4.884, 10.214, 18.849], [1.162, 6.571, 22.77], [6.408, 4.083, 24.528], [8.156, 9.298, 22.575], [9.909, 5.459, 23.058], [4.662, 2.79, 24.16], [2.871, 7.966, 20.118], [1.04, 3.909, 20.426], [9.876, 1.234, 19.085], [9.879, 2.653, 20.658], [8.159, 6.574, 22.768], [7.917, 5.026, 18.874], [3.094, 3.541, 17.324], [1.163, 4.045, 22.578], [4.931, 7.378, 18.288], [6.422, 10.423, 20.918], [3.058, 6.32, 18.984], [1.245, 9.336, 20.464], [2.621, 1.828, 18.557], [2.911, 1.643, 24.585], [2.909, 4.084, 24.536], [8.4, 3.076, 15.305], [8.137, 3.76, 20.452], [9.905, 1.644, 24.585], [2.911, 6.894, 24.586], [6.373, 5.181, 20.975], [9.683, 0.216, 13.947], [6.436, 6.419, 19.344], [8.1, 2.366, 18.835], [6.409, 9.334, 24.533], [8.16, 1.326, 22.759], [4.66, 6.573, 22.766], [3.016, 10.352, 21.004], [9.907, 0.208, 23.059], [4.584, 3.72, 20.539], [6.408, 6.892, 24.585], [9.909, 6.894, 24.584], [4.666, 9.297, 22.573], [4.657, 4.046, 22.577], [2.909, 0.208, 23.058], [10.181, 8.055, 20.067], [3.808, 8.23, 15.753], [1.159, 1.321, 22.775], [4.627, 9.109, 20.472], [4.661, 8.042, 24.158], [9.892, 10.453, 20.852], [2.91, 9.335, 24.527], [8.159, 2.792, 24.154], [6.441, 1.17, 19.286], [6.401, 2.649, 20.734], [8.16, 4.05, 22.572], [6.414, 1.641, 24.582], [8.159, 8.043, 24.159], [9.908, 4.086, 24.529], [6.412, 0.206, 23.057], [4.786, 4.994, 18.922], [3.03, 5.254, 20.885], [2.727, 3.844, 15.454], [8.226, 9.003, 20.328], [7.98, 7.623, 18.778], [1.16, 2.794, 24.162], [2.743, 2.734, 20.46], [2.91, 5.456, 23.062], [9.904, 9.335, 24.53], [9.815, 5.214, 20.831], [4.689, 2.321, 18.966], [2.87, 0.871, 16.738], [4.689, 10.194, 16.744], [6.567, 9.324, 16.016], [6.583, 5.345, 16.205], [4.772, 3.696, 15.222], [0.265, 6.472, 13.475], [1.266, 5.342, 19.002], [1.24, 8.22, 15.009], [6.148, 1.421, 17.055], [1.093, 0.488, 15.324], [9.789, 6.305, 18.814], [5.817, 7.35, 16.066], [8.124, 10.372, 18.88], [6.662, 4.523, 14.15], [3.189, 2.112, 11.313], [5.522, 3.598, 17.238], [8.038, 0.618, 15.96], [9.816, 5.441, 15.409], [2.47, 5.842, 15.296], [5.139, 1.516, 12.996]]}, "structure_after_r2SCAN": {"cell_angstrom": [10.5, 10.5, 30.0], "elements": "O O O O O O O O O O Si O O Si O Si O Si Si Si O O Si O Si Si O O O O O O O O O Si Si Si Si O O O O Si Si Si Si O O O O O O Si O Si Si Si O Si Si O O O Si O O O O O O O O O Hf O O Hf O O O O Hf Hf O Hf Hf O O O O O O O Hf Hf Hf O O O Hf O O O O Hf O O O O O Hf Hf O O O O Hf O O O Hf Hf O O Hf Hf O O O Hf O Hf O O Hf Hf O Hf O Hf O O O O Eu O O O La O O O La Eu Eu O La O Eu La O O O", "tags": "11111101011001100110110011000111111010000000110010101101010001010100000021221212222211112112111112211221111222121222221121212211222221111121221111111111111111111111", "positions_angstrom": [[1.882, 5.129, 12.398], [3.909, 6.685, 12.923], [9.539, 10.149, 11.293], [1.42, 0.376, 10.197], [1.389, 0.25, 19.027], [9.765, 3.92, 10.675], [4.453, 9.65, 7.176], [2.173, 7.295, 17.433], [8.537, 1.467, 6.727], [9.31, 6.352, 11.625], [3.414, 5.36, 12.069], [7.376, 3.233, 5.414], [0.946, 4.693, 7.416], [3.822, 2.424, 12.725], [5.744, 10.473, 10.9], [6.876, 3.673, 9.338], [5.668, 2.308, 6.939], [5.805, 0.027, 12.499], [1.755, 1.925, 10.586], [7.638, 4.477, 6.455], [7.432, 4.78, 10.389], [6.954, 2.122, 9.863], [7.037, 1.801, 6.2], [3.736, 7.984, 9.235], [9.921, 3.072, 12.008], [10.418, 10.285, 9.928], [4.227, 7.091, 6.828], [0.634, 2.072, 7.008], [2.06, 8.692, 7.309], [7.357, 10.467, 12.961], [4.325, 4.005, 12.484], [3.809, 5.711, 10.528], [8.712, 2.008, 12.224], [0.763, 2.218, 11.836], [10.158, 0.731, 16.988], [10.15, 5.696, 7.44], [2.464, 7.399, 15.835], [1.544, 3.213, 7.745], [5.978, 0.838, 9.586], [6.539, 0.26, 5.822], [0.088, 8.867, 9.142], [5.784, 6.479, 8.805], [7.687, 3.846, 7.953], [4.573, 2.698, 8.065], [5.26, 7.598, 12.768], [4.734, 6.913, 9.949], [0.469, 8.68, 7.56], [9.09, 5.178, 6.315], [5.612, 7.513, 11.178], [5.279, 3.87, 8.98], [5.054, 9.206, 13.085], [10.352, 9.984, 6.784], [0.705, 3.123, 15.408], [8.887, 0.424, 12.587], [9.738, 0.863, 8.914], [9.815, 3.866, 14.999], [5.798, 6.813, 7.198], [9.018, 5.348, 10.426], [4.536, 1.378, 9.021], [9.944, 0.983, 7.314], [3.575, 8.362, 7.646], [6.333, 6.906, 13.761], [6.461, 5.6, 6.368], [9.901, 4.041, 13.307], [6.073, 9.755, 7.039], [2.791, 2.278, 13.953], [9.519, 5.755, 8.933], [6.605, 8.215, 6.887], [3.15, 3.108, 7.404], [6.627, 10.364, 8.455], [1.504, 2.949, 9.333], [10.481, 7.232, 7.043], [4.789, 1.357, 22.721], [6.442, 7.966, 20.651], [1.287, 8.078, 24.111], [1.284, 9.332, 22.528], [0.916, 2.749, 18.638], [6.536, 5.494, 23.011], [5.043, 10.21, 18.84], [1.289, 6.606, 22.723], [6.535, 4.119, 24.481], [8.283, 9.334, 22.528], [10.036, 5.495, 23.011], [4.788, 2.826, 24.113], [2.979, 8.032, 20.073], [1.122, 3.945, 20.396], [9.979, 1.271, 19.073], [9.976, 2.697, 20.629], [8.286, 6.609, 22.721], [8.031, 5.091, 18.851], [3.138, 3.485, 17.214], [1.29, 4.081, 22.531], [5.05, 7.394, 18.254], [6.544, 10.475, 20.887], [3.176, 6.366, 18.986], [1.353, 9.376, 20.443], [2.686, 1.851, 18.547], [3.038, 1.679, 24.538], [3.036, 4.12, 24.489], [8.414, 3.064, 15.183], [8.248, 3.809, 20.408], [10.032, 1.68, 24.538], [3.038, 6.93, 24.539], [6.497, 5.22, 20.939], [9.715, 0.204, 13.942], [6.547, 6.456, 19.334], [8.212, 2.402, 18.802], [6.536, 9.37, 24.486], [8.287, 1.362, 22.712], [4.787, 6.609, 22.719], [3.139, 10.402, 20.958], [10.034, 0.244, 23.012], [4.677, 3.748, 20.507], [6.535, 6.928, 24.538], [10.036, 6.93, 24.537], [4.793, 9.333, 22.526], [4.784, 4.082, 22.53], [3.036, 0.244, 23.011], [10.284, 8.133, 19.988], [3.949, 8.094, 15.67], [1.286, 1.357, 22.728], [4.738, 9.15, 20.463], [4.788, 8.078, 24.111], [9.999, 10.494, 20.823], [3.037, 9.371, 24.48], [8.286, 2.828, 24.107], [6.535, 1.216, 19.254], [6.504, 2.712, 20.661], [8.287, 4.086, 22.525], [6.541, 1.677, 24.536], [8.286, 8.079, 24.112], [10.035, 4.122, 24.482], [6.539, 0.242, 23.01], [4.871, 5.015, 18.894], [3.173, 5.322, 20.865], [2.691, 3.848, 15.374], [8.328, 9.052, 20.277], [8.041, 7.692, 18.716], [1.286, 2.83, 24.115], [2.825, 2.808, 20.416], [3.037, 5.492, 23.016], [10.032, 9.371, 24.483], [9.941, 5.254, 20.788], [4.738, 2.309, 18.977], [2.895, 0.825, 16.756], [4.745, 10.136, 16.72], [6.71, 9.393, 15.907], [6.672, 5.255, 16.103], [4.71, 3.795, 15.075], [0.321, 6.468, 13.465], [1.429, 5.354, 18.979], [1.356, 8.261, 14.991], [6.194, 1.427, 17.046], [1.151, 0.424, 15.314], [9.932, 6.366, 18.686], [6.041, 7.345, 16.056], [8.223, 10.422, 18.845], [6.672, 4.495, 14.047], [3.212, 2.002, 11.28], [5.496, 3.593, 17.144], [8.119, 0.687, 16.002], [9.798, 5.448, 15.35], [2.404, 5.834, 15.245], [5.131, 1.438, 13.004]]}, "run_times": ["melt and quench of 2 cells with the learned potential PET-MAD, 64 runs (164 atoms): 2,066 to 4,894 s each on 4 vCPUs (AMD EPYC, Intel Xeon).", "r²SCAN relaxation in VASP, 127 runs (164 atoms): 2,316 to 6,812 s each on 16 vCPUs (AMD EPYC, Intel Xeon).", "HSE06 single point in VASP, 4 runs (164 atoms): 1,960 to 2,099 s each on 16 vCPUs (AMD EPYC)."]}